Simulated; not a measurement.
{"formula": "PaUSbN2", "space_group": "I4mm", "property": "Bader charges", "method": {"name": "r²SCAN, with Bader's analysis of the density", "program": "our DFT code", "known_error": "In our tests on over 100 crystals, our DFT code's and VASP's mean charges of an element differed by 0.01 e in the median, and by about 0.3 e at most, in perchlorates, where our DFT code's match a calculation with all the electrons."}, "notes": ["A Bader charge is not an oxidation state: in a salt it's usually smaller, and in an alloy it also counts how the atoms share the space.", "Our own script averages the atoms' charges, and gives any maximum of the density on a bond between two like atoms of a non-metal or metalloid to those atoms.", "Electrons between the atoms, as in an electride, count as an atom's unless the density has a maximum there.", "The values leave out spin–orbit coupling.", "The remaining notes are on the crystal's structure and ground state.", "Few compounds of Pa have been made, so a missing competing phase is likelier than usual.", "A partly filled 5f shell has several states in r²SCAN, and a calculation can end in one that is up to 0.1 eV per atom above the lowest, with another gap and another ranking of the magnetic orders. In our tests, r²SCAN's volumes for metals with moments on uranium ran from 4% too small to 7% too large. In our tests against measurement, r²SCAN bound U₂N₃ too strongly, by 0.12 to 0.15 eV per atom, though it had UN's formation energy right.", "DFT can miss strong correlation in the 5f bands of protactinium and uranium, so the real states at the Fermi level may be quite different.", "r²SCAN can give a metal moments that are too large, or that the real one lacks, and can choose the wrong order."], "caution": "The crystal's structure or ground state is in some doubt; see the notes after the results.", "values": {"mean_charges_e": {"Pa": 2.3, "U": 2.05, "Sb": -1.24, "N": -1.56}, "mean_basin_volumes_Å3": {"Pa": 18.7, "U": 19.2, "Sb": 34.4, "N": 12.0}}, "structure": {"cell": {"a": 3.923, "c": 12.513}, "sites": [["Pa", "2a", 0, 0, 0], ["U", "2a", 0, 0, 0.3151], ["Sb", "2a", 0, 0, 0.6582], ["N", "4b", 0, 0.5, 0.4124]], "relaxed_in": "r²SCAN", "starting_structure": "a calculated one from the Alexandria database"}, "ground_state": {"method": "r²SCAN", "program": "our DFT code", "energy_above_hull_meV_per_atom": 0, "magnetic_order": "ferromagnetic", "kind_of_order_is_decided_in_this_method": false}, "notes_on_the_results": {"notes": ["The remaining notes are on the crystal's structure and ground state.", "The ground state's moments on uranium are the spins alone, without the orbital moments that spin–orbit coupling brings. The real moments on uranium, and their order, may be quite different, and in many such metals they vanish.", "The magnetic order is undecided, since an order that lay near or below parallel spins in rougher runs has no final run on this structure.", "A distortion to a lower symmetry strains the crystal by up to 0.3%, which is averaged out in the structure that is given.", "The ground state's bands, in r²SCAN, touch or overlap only slightly, and that functional can close a real gap.", "Spin–orbit coupling takes the ground state's density of states at the Fermi level from 0.12 to 0.29 per eV per atom."]}, "run_times": {"this_property": ["Our DFT code, r²SCAN single point with Bader charges (20 atoms, 288 k-points, spin-polarised): 14 min on 16 vCPUs (Intel Xeon)."]}}